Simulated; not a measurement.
{"formula": "Ni6AuZnN2", "space_group": "Fm-3m", "property": "relaxed structure and formation energy", "method": {"name": "r²SCAN", "program": "dft", "known_error": "On compounds other than oxides and halides in our tests, it missed measured formation enthalpies by 0.06 eV per atom and volumes by 1.6% on average. Its competing phases and elements may have used any of our builds. Put on one zero, their energies agreed within 0.13 meV per atom in nine of ten, but about one magnetic run in fifty ended in another state."}, "notes": ["A learned potential took the relaxation's first steps, and DFT finished it. No distortion of lower symmetry was looked for, except any that an order of spins or orbitals brings, so the crystal may be unstable against one.", "The values with spin–orbit coupling rest on a further run, with no atom moved and the spins started along c. All the others leave it out.", "The hull is built from a list of measured and predicted phases of these elements, in the same method. Most of those were relaxed by a learned potential and then loosely by DFT, which in a few left the potential's cell as it was.", "In our tests the cohesive energies of 22 transition metals missed by 0.4 eV per atom on average, and a compound carries its elements' errors in proportion.", "The states at the Fermi level are averaged over about 0.1 eV.", "Our list of phases has no other structure of this formula, so none was compared."], "caution": "Some of these results are doubtful; see the notes after them.", "values": {"formation_energy_eV_per_atom": -0.104, "energy_above_hull_meV_per_atom": 4, "cohesive_energy_eV_per_atom": 4.34, "band_gap_eV": 0.0, "states_at_fermi_level_per_eV_per_atom": 0.82, "unenhanced_sommerfeld_coefficient_mJ_per_K2_per_mol_of_atoms": 1.93, "density_g_per_cm3": 10.0, "volume_Å3_per_atom": 10.67, "magnetic_order": "ferromagnetic", "kind_of_order_is_decided_in_this_method": false, "net_moment_μB_per_formula_unit": 0.46, "formation_energy_with_spin_orbit_eV_per_atom": -0.108, "band_gap_with_spin_orbit_eV": 0.0, "states_at_fermi_level_with_spin_orbit_per_eV_per_atom": 0.84, "dimensions_of_bonding": 3, "is_polar": false, "nearest_neighbours_Å": {"Ni–N": 1.88, "Ni–Au": 2.66, "Ni–Zn": 2.66}, "neighbours": {"Ni": "2 N at 1.88 Å (180° apart), 2 Au at 2.66 Å, 8 Ni at 2.66 Å and 2 Zn at 2.66 Å", "Au": "12 Ni at 2.66 Å [cuboctahedron]", "Zn": "12 Ni at 2.66 Å [cuboctahedron]", "N": "6 Ni at 1.88 Å [NNi₆ octahedron]"}, "shortest_distances_of_other_pairs_Å": {"Au–Zn": 3.76}, "lowest_mixture_of_other_formulas": [{"formula": "Ni3AuN", "space_group": "Pm-3m", "share_of_atoms": 0.5, "formation_energy_eV_per_atom": -0.044, "structure_is_by_analogy": true}, {"formula": "Ni3ZnN", "space_group": "Pm-3m", "share_of_atoms": 0.5, "formation_energy_eV_per_atom": -0.171, "structure_is_from": "the Materials Project"}], "energy_above_that_mixture_meV_per_atom": 4}, "structure": {"cell": {"a": 7.528}, "sites": [["Ni", "24d", 0, 0.25, 0.25], ["Au", "4a", 0, 0, 0], ["Zn", "4b", 0.5, 0.5, 0.5], ["N", "8c", 0.25, 0.25, 0.25]], "relaxed_in": "r²SCAN", "before_relaxation": {"source": "a calculated one, made by putting other elements into a structure from the Materials Project or the Crystallography Open Database and relaxing it with the learned potential PET-OMat", "space_group": "Fm-3m", "cell": {"a": 7.589}, "sites": [["Ni", "24d", 0, 0.25, 0.25], ["Au", "4a", 0, 0, 0], ["Zn", "4b", 0.5, 0.5, 0.5], ["N", "8c", 0.25, 0.25, 0.25]]}}, "notes_on_the_results": {"notes": ["The formation energy is relative to ferromagnetic fcc Ni, fcc Au, hcp Zn and N₂ molecules.", "The magnetic order is undecided, since the lowest states are too close to rank with confidence. DFT often gives a metal weak moments that the real one lacks, so this one's may not be real."]}, "run_times": {"relaxation_and_ground_state": ["r²SCAN single point, 8 runs (10 atoms): from 6 s (432 k-points, light settings) to 19 s (432 k-points, spin-polarised, light settings) on 4 vCPUs (AMD EPYC), summing to 1.7 min.", "r²SCAN single point, 3 runs (20 atoms, 216 k-points, spin-polarised, light settings): 40 to 50 s each on 16 vCPUs (AMD EPYC), summing to 2.3 min.", "r²SCAN relaxation (10 atoms, 7×7×7 k-mesh, spin-polarised, 4 steps): 6 s on 16 vCPUs (AMD EPYC).", "r²SCAN single point with band energies (10 atoms, 1,024 k-points, bands at 83 k-points, spin-polarised): 13 s on 16 vCPUs (AMD EPYC).", "r²SCAN single point with density of states (10 atoms, 6×6×6 k-mesh, 12×12×12 k-mesh for the density of states, spin-polarised): 22 s on 4 vCPUs (AMD EPYC).", "r²SCAN+SOC single point with density of states (10 atoms, 6×6×6 k-mesh, 12×12×12 k-mesh for the density of states): 42 s on 16 vCPUs (AMD EPYC).", "Together these used 62 vCPU-minutes."]}}